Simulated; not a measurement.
{"formula": "Sr3LaTa3O12", "space_group": "R3m", "property": "elastic stiffness", "method": {"name": "r²SCAN, from the stresses under small strains with the atoms relaxed, at 0 K", "program": "dft", "known_error": "In our tests of r²SCAN on semiconductors and insulators without moments, the bulk modulus was typically 6% from the measured one (167 crystals), and the shear modulus 4%, mostly too high (57)."}, "notes": ["The values leave out spin–orbit coupling.", "The remaining notes are on the crystal's structure and ground state.", "In a wide-gap oxide of Ti, V, Nb, Ta, Mo or W, the gap in r²SCAN is typically 0 to 15% below the measured edge of absorption, by our tests.", "With spin–orbit coupling a gap in r²SCAN is usually too narrow, so it needn't be nearer the real one than the gap without."], "caution": "Some of these results are doubtful; see the notes after them.", "values": {"bulk_modulus_GPa": null, "shear_modulus_GPa": null, "young_modulus_GPa": null, "poisson_ratio": null, "elastically_stable": null, "elastic_constants_GPa": null, "density_g_per_cm3": 7.57}, "structure": {"cell": {"a": 5.638, "c": 27.169}, "sites": [["Sr", "3a", 0, 0, 0], ["Sr", "3a", 0, 0, 0.1495], ["Sr", "3a", 0, 0, 0.5722], ["La", "3a", 0, 0, 0.4277], ["Ta", "3a", 0, 0, 0.2852], ["Ta", "3a", 0, 0, 0.7091], ["Ta", "3a", 0, 0, 0.8616], ["O", "9b", 0.1628, 0.8372, 0.4951], ["O", "9b", 0.1663, 0.8337, 0.9103], ["O", "9b", 0.1666, 0.8334, 0.3261], ["O", "9b", 0.1693, 0.8307, 0.7418]], "relaxed_in": "r²SCAN", "starting_structure": "a calculated one from the Materials Project"}, "ground_state": {"method": "r²SCAN", "program": "dft", "energy_above_hull_meV_per_atom": 33, "magnetic_order": "none"}, "notes_on_the_results": {"notes": ["A strain of about 1% moves atoms by up to 0.49 Å, and that cell ends about 4 meV per atom below the relaxed crystal. So the crystal is unstable, or only a small barrier keeps it from a lower structure, and there are no reliable elastic constants. Atoms of the site O3, counting that element's sites in the structure's order, move furthest, one of them roughly along [12−1], under the strain ε₃ = −1%, ε₄ = +1.5% (x along a and y in the plane of a and b).", "A linear fit to the stresses all the same gives, in GPa, C₁₁ = 176, C₁₂ = 158, C₁₃ = 75.7, C₃₃ = 237, C₄₄ = −37.0, C₁₄ = 50.7 (atoms relaxed under strains of about 1%, x along a and y in the plane of a and b). By those the crystal would be mechanically unstable, but such a fit can't show that it is. These numbers may be far off, and don't count as results.", "That fit includes the lower structure's stress, so its numbers aren't this crystal's."]}, "run_times": {"this_property": ["r²SCAN relaxation in a fixed cell for the elastic constants, 4 runs (19 atoms, 108 k-points): from 43 s to 50 s (both of those: 9 steps) on 16 vCPUs (AMD EPYC), summing to 3.1 min."]}}